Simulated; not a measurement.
{"formula": "C10H14B2CdCl4N2O4", "space_group": "P-1", "property": "point defect", "of": {"defect": "O vacancy", "site": ["O", "2i", 0.198, 0.2047, 0.5034]}, "method": {"name": "DD-RSH-CAM supercell at one k-point, with the atoms held where r²SCAN+rVV10 left them after a search in PBEsol, and corrected for its size", "program": "VASP 6.6.1, with our DFT code for the band gap and the permittivities, and pydefect 0.10.1 for the correction", "known_error": "Seven anion vacancies' levels were 0.2 eV from measured ones on average."}, "notes": ["Only the nearest neighbours are listed, so longer bonds may be left out.", "In our tests on nine oxides of Zn, Cd or main-group metals, DD-RSH-CAM's gap was always wider than the measured one, by 0.7 eV on average. So this gap may be too wide, and levels may lie nearer one edge or both than is given.", "The remaining notes are on the crystal's structure and ground state.", "The gap in r²SCAN+rVV10 is typically 20 to 30% too narrow, by our tests."], "caution": "Some of these results are doubtful; see the notes after them.", "structure": {"cell": {"a": 3.756, "b": 7.839, "c": 14.106, "alpha": 84.73, "beta": 81.66, "gamma": 79.11}, "sites": [["N", "2i", 0.4742, 0.3855, 0.7794], ["H", "2i", 0.0525, 0.0433, 0.3113], ["H", "2i", 0.1099, 0.1098, 0.5451], ["H", "2i", 0.3062, 0.5107, 0.4519], ["H", "2i", 0.3257, 0.2248, 0.2034], ["H", "2i", 0.399, 0.2821, 0.8232], ["H", "2i", 0.4707, 0.5243, 0.897], ["H", "2i", 0.5124, 0.7512, 0.3394], ["Cd", "1a", 0, 0, 0], ["B", "2i", 0.1851, 0.1916, 0.409], ["C", "2i", 0.3037, 0.345, 0.3378], ["C", "2i", 0.3574, 0.4962, 0.3755], ["C", "2i", 0.3621, 0.3369, 0.2381], ["C", "2i", 0.4678, 0.6306, 0.3156], ["C", "2i", 0.4767, 0.4737, 0.1805], ["O", "2i", 0.0696, 0.0523, 0.3799], ["O", "2i", 0.198, 0.2047, 0.5034], ["Cl", "2i", 0.0953, 0.0449, 0.8088], ["Cl", "2i", 0.3858, 0.2373, 0.0027]], "relaxed_in": "r²SCAN+rVV10", "starting_structure": "a measured one from the Crystallography Open Database"}, "values": {"host_band_gap_eV": 5.58, "stable_charges": [0], "transition_levels": []}, "ground_state": {"method": "r²SCAN+rVV10", "program": "our DFT code", "energy_above_hull_meV_per_atom": 184, "magnetic_order": "none"}, "notes_on_the_results": {"notes": ["Charges from +2 to −2 were calculated, in a supercell of 111 atoms whose images lie 9.3 Å apart. There, at one mean-value k-point, away from Γ, VASP relaxed eight defect structures with PBEsol, and then, with r²SCAN+rVV10, the best at each charge that the defect held. A relaxation stops, often at its first step in the second functional, once it is predicted to gain under 4 meV more in the first or 8 meV in the second, and that gain is counted. One that runs out of steps may have up to 50 meV left. The size correction (after Kumagai and Oba) uses a static permittivity of 4.4 to 6.0 by axis. Of two sites it is on the one that is lowest at a charge of 0, by 0.14 eV in PBEsol. Its other charges were started only there, and on another site its levels may differ.", "VASP then ran DD-RSH-CAM on one of the defect's structures and on the perfect cell, with the atoms held. Those are the states that were stable in r²SCAN or might become so, and the hybrid hasn't tested any other charge. The valence-band top is the perfect cell's highest level, moved by r²SCAN's step from its k-point to the true top, and the gap of 5.6 eV is DD-RSH-CAM's by our DFT code. DD-RSH-CAM's share of exact exchange falls from 100% at short range to 34% at long range, which is the inverse of the crystal's electronic permittivity, and is half way between at 0.4 Å.", "The defect is neutral at every Fermi level, with no level found in the gap. No positive state was found to be stable in the gap. No negative state was found to be stable in the gap.", "Counting from the valence-band top, the study from r²SCAN+rVV10's energies, in HSE06's gap of 3.6 eV, has no level in the gap.", "At a charge of 0, one H atom nearby moves 1.0 Å, into the empty site, and then has 1 B at 1.20 Å.", "At a charge of 0, DD-RSH-CAM leaves a force of 0.9 eV/Å, net of any in the perfect cell, on an atom, so that state might gain up to some tenths of an eV by relaxing."]}, "run_times": {"this_property": ["Our DFT code, r²SCAN DFPT permittivity and Born charges with their ground state (37 atoms, 42 k-points, further k-points of its own for the field's response): 22 s on 16 vCPUs (AMD EPYC).", "Our DFT code, RPA@r²SCAN dielectric matrix at one q-point with its ground state (37 atoms, 2 k-points, 1,680 empty bands, 150 eV screening cutoff): 41 s on 16 vCPUs (AMD EPYC).", "Our DFT code, DD-RSH-CAM single point (37 atoms, 24 k-points): 4.7 min on 16 vCPUs (Intel Xeon).", "Our DFT code, DD-RSH-CAM's screened stand-in single point with band energies (37 atoms, 24 k-points, bands at 4 k-points): 4.7 min on 16 vCPUs (AMD EPYC).", "Our DFT code, r²SCAN single point, 2 runs (37 atoms): 8 s (24 k-points) and 15 s (108 k-points) on 16 vCPUs (AMD EPYC).", "Our DFT code, r²SCAN single point with band energies, 3 runs (37 atoms, 24 k-points): from 8 s (bands at 15 k-points) to 13 s (bands at 94 k-points) on 16 vCPUs (AMD EPYC), summing to 30 s.", "Our DFT code, HSE06 single point with band energies (37 atoms, 24 k-points, bands at 4 k-points): 4.9 min on 16 vCPUs (AMD EPYC).", "Our DFT code, r²SCAN single point with band energies (37 atoms, 56 k-points, bands at 4 k-points): 7 s on 16 vCPUs (AMD EPYC).", "Our DFT code, r²SCAN DFPT Γ-point phonons, permittivity and Born charges with their ground state (37 atoms, 42 k-points, further k-points of its own for the field's response): 89 s on 16 vCPUs (AMD EPYC).", "pydefect, finite-size charge corrections, 6 runs: 2 to 3 s each on 4 vCPUs (AMD EPYC), summing to 17 s.", "Its runs, timed or not, include those on the perfect crystal, and the semilocal search for the defect's structures."]}}